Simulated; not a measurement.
{"material": "amorphous SiO₂/largely crystalline HfO₂ with an oxide layer of 75% Ti and 25% C", "family": "dipole layers between amorphous silica and largely crystalline hafnia", "design": {"dopant": "Ti", "codopant": "C", "share": 25}, "added_cations_1e14_per_cm2": {"C": 1.81, "Ti": 5.44}, "method": "Learned potentials made this structure. NEP89 quenched the two films, and PET-MAD relaxed them, and then, with every mass set to 25 u, melted the middle of the stack at 5000 K, held it at 3200 K for 4.5 ps, cooled it to 1400 K in 9 ps and then to 100 K, and relaxed it. r²SCAN at 500 eV (PAW, Γ point, dipole correction) then relaxed it for up to 12 steps, towards 0.12 eV/Å. Atoms tagged 0 stayed where the potentials put them, and those tagged 2 moved as one body. The undoped stacks' and crystalline oxides' values were calculated beforehand in the DFT code, with the same PAW files. A threshold shift is the vacuum step of a blank, which is the same stack with a layer of HfO₂, less this stack's. In trials with C alone, no chain of bonds joined the silica to the hafnia in 12 of 16 cells. The shift of such a cell is that of two separate faces with the oxide between them, and not of a bonded gate stack. About half of the carbon was free CO₂.", "check_against_measurements": "This method missed its check: for six elements, differences between mean shifts were 0.32 V off, where 0.25 was allowed and predicting no change gives 0.44. That supports a large change's direction, and not its size. The other quantities are unchecked. No measured shift was compared for C. Measured with Ti alone, in other stacks: about +0.25 V for 1 nm of its oxide (Maeng et al., Applied Physics Letters 96, 082905, 2010).", "limits": "There is no silicon channel, gate metal or fixed charge, and the layer was put at the interface by hand. The potentials have no explicit long-range electrostatics. PET-MAD's energies favour large dipoles more than r²SCAN's do, so it probably exaggerates differences between layers. The slab's free faces can set its gap. The melt's height is fixed by an assumed volume for each oxide, which the added thickness mostly repeats.", "note": "This is one small glass. Its step scatters from glass to glass by 0.6 to 1.2 V, depending on the layer, so only the mean of many is a prediction. A state's shares are as the DFT code divides it among the atoms, and another division would give other shares.", "zero_of_the_shifts": "The blank only adds HfO₂ to HfO₂, which should shift nothing, yet its vacuum step lies 0.26 ± 0.05 V from that of the stack with no layer, for an unknown cause. So the zero of these shifts is unsure by about that much, and those from the blank were mostly more negative than the measured ones. This layer's mean shift is negative from the blank and positive from the stack with no layer, so the calculation doesn't show which way it moves a threshold.", "threshold_shift_of_all_cells_V": {"mean": -0.143, "standard_error": 0.059, "cells": 124, "mean_from_the_stack_with_no_layer": 0.131}, "r2SCAN": {"vacuum_step_hafnia_less_silica_eV": -0.88, "slab_gap_eV": 3.169, "highest_filled_state_shares": {"O": 0.93, "Si": 0.0, "Hf": 0.04, "Ti": 0.03, "C": 0.0}, "lowest_empty_state_shares": {"O": 0.18, "Si": 0.0, "Hf": 0.02, "Ti": 0.8, "C": 0.0}, "threshold_shift_V": -0.265, "largest_force_left_eV_per_angstrom": 0.085, "dopants": {"C": {"effective_coordination_number": 2.49, "oxygen_bond_angstrom": 1.219, "share_of_its_oxygens_on_Si": 0.0, "share_of_its_oxygens_on_Hf": 0.2}, "Ti": {"effective_coordination_number": 4.12, "oxygen_bond_angstrom": 1.859, "share_of_its_oxygens_on_Si": 0.18, "share_of_its_oxygens_on_Hf": 0.55}}, "Si_O_Si_bridges": 44, "oxygens_on_one_Si": 7, "O_O_bonds": 0}, "structure_from_the_learned_potentials": {"cell_angstrom": [10.5, 10.5, 29.0], "elements": "O O O O O O O O O Si O O Si Si O Si Si Si O O O O O O O Si O O O O O Si O O O O O O O O O O Si Si Si O Si O O O Si O O O Si Si O O Si Si Si O Si O Si Si O O Si O Si Si O Hf O O Hf Hf Hf O O Hf Hf O O O O Hf O O O O Hf Hf Hf Hf Hf O O O O Hf Hf O O O Hf O Hf O O O Hf Hf O O Hf O O Hf O Hf O O O Hf Hf O O O O O O Hf O O O O O O O O O O Ti O Ti O C O O C Ti O Ti Ti O O Ti O O O O O O O O O", "tags": "011011101101010001010010001001110010000111001101111111010001000001001111211122121221111211221111112221122222122211212222221212211111221222121111111111111111111111111111", "positions_angstrom": [[2.528, 2.356, 7.612], [3.178, 0.058, 11.12], [9.527, 10.303, 10.48], [9.384, 2.866, 5.339], [2.342, 2.305, 12.132], [0.241, 3.957, 11.748], [9.822, 9.558, 13.065], [5.701, 1.542, 7.997], [4.991, 1.455, 12.342], [1.52, 7.291, 9.758], [9.777, 0.232, 5.609], [1.358, 5.829, 10.37], [1.121, 2.605, 8.386], [9.366, 0.159, 12.026], [4.651, 5.591, 5.07], [5.046, 5.304, 8.224], [5.757, 1.38, 6.385], [10.379, 9.545, 9.366], [10.267, 6.33, 7.425], [7.24, 2.634, 12.959], [6.161, 8.542, 7.727], [0.676, 4.146, 8.23], [3.996, 9.332, 8.865], [8.3, 8.687, 6.058], [2.06, 7.514, 8.21], [2.782, 2.344, 5.994], [4.056, 2.246, 10.051], [6.246, 7.569, 5.284], [6.214, 5.723, 7.192], [7.836, 7.99, 11.987], [0.043, 7.991, 9.796], [10.425, 5.388, 11.065], [2.756, 3.814, 5.306], [6.211, 10.37, 5.91], [6.648, 2.069, 10.379], [10.495, 1.789, 7.545], [9.468, 9.701, 8.063], [2.093, 6.323, 5.9], [4.251, 1.66, 5.771], [2.527, 8.169, 10.659], [1.418, 10.091, 9.194], [6.036, 8.889, 10.322], [6.706, 8.83, 6.23], [8.045, 3.649, 5.926], [2.8, 9.592, 9.916], [1.037, 2.186, 9.935], [3.29, 5.213, 5.888], [1.917, 7.772, 18.132], [10.197, 1.531, 12.204], [4.862, 6.701, 9.117], [3.618, 1.557, 11.455], [5.578, 4.054, 9.067], [7.514, 0.186, 11.983], [5.597, 9.097, 12.927], [1.117, 7.121, 6.939], [6.551, 1.649, 11.93], [1.428, 1.684, 5.345], [7.371, 4.934, 5.098], [9.78, 4.975, 8.191], [0.831, 2.493, 11.516], [6.162, 5.963, 5.587], [6.855, 2.518, 5.949], [9.676, 9.382, 6.493], [8.59, 4.231, 7.366], [10.389, 1.69, 5.913], [5.252, 8.299, 9.013], [3.717, 4.89, 7.418], [0.492, 8.458, 6.248], [6.7, 9.05, 11.763], [9.396, 5.223, 9.77], [5.482, 2.465, 9.309], [6.023, 8.989, 14.52], [3.546, 9.029, 23.93], [6.94, 9.334, 18.389], [1.917, 4.718, 18.62], [0.402, 0.069, 16.042], [1.797, 2.628, 23.5], [1.798, 7.877, 23.498], [10.412, 4.168, 18.318], [7.049, 6.588, 23.867], [6.894, 5.178, 16.108], [3.546, 5.213, 22.4], [5.298, 7.876, 23.499], [3.507, 7.87, 20.059], [7.658, 9.006, 14.562], [8.649, 2.792, 18.144], [6.976, 5.386, 20.322], [0.051, 10.464, 22.399], [10.378, 0.373, 20.286], [1.12, 2.453, 17.756], [0.045, 3.779, 23.924], [5.296, 9.344, 22.111], [0.185, 7.516, 17.1], [3.365, 9.322, 18.619], [5.105, 1.656, 19.77], [9.106, 7.659, 13.492], [6.972, 4.063, 18.609], [6.926, 2.693, 20.092], [0.048, 6.589, 23.866], [3.549, 1.339, 23.873], [1.798, 4.093, 22.108], [5.258, 6.805, 19.852], [2.05, 6.378, 19.749], [8.8, 9.348, 22.107], [1.8, 1.366, 21.918], [8.801, 6.618, 21.912], [8.797, 2.626, 23.493], [0.048, 9.031, 23.924], [8.751, 1.583, 19.818], [7.045, 3.777, 23.92], [5.294, 1.364, 21.912], [7.049, 1.338, 23.864], [8.674, 6.688, 19.812], [1.475, 1.696, 19.822], [5.297, 6.616, 21.915], [5.345, 7.66, 15.147], [5.296, 2.627, 23.494], [8.797, 4.096, 22.105], [8.803, 1.368, 21.911], [0.047, 5.212, 22.398], [1.8, 6.615, 21.915], [7.048, 10.461, 22.398], [0.145, 5.638, 16.899], [3.548, 3.78, 23.926], [0.066, 5.728, 20.149], [7.046, 5.213, 22.398], [3.548, 10.462, 22.404], [1.746, 0.123, 18.539], [3.722, 5.397, 20.311], [3.295, 10.193, 16.682], [3.775, 0.033, 20.236], [5.383, 0.324, 18.129], [1.8, 9.341, 22.106], [8.799, 7.879, 23.495], [5.23, 3.01, 18.132], [3.547, 6.588, 23.87], [0.048, 1.338, 23.87], [5.295, 4.094, 22.104], [6.193, 2.211, 15.731], [7.048, 9.029, 23.924], [7.022, 7.953, 19.887], [9.551, 8.001, 18.619], [8.319, 10.259, 17.216], [7.241, 0.124, 20.038], [9.142, 10.038, 15.637], [9.936, 8.212, 15.374], [7.631, 2.482, 14.762], [5.475, 10.307, 15.258], [2.34, 9.185, 13.92], [8.626, 5.276, 18.425], [3.31, 2.146, 16.388], [7.843, 5.185, 15.252], [3.375, 3.718, 17.667], [2.54, 10.323, 13.843], [4.845, 1.045, 16.427], [1.799, 0.875, 16.839], [5.093, 8.209, 18.083], [7.324, 7.737, 17.07], [5.877, 6.853, 16.726], [8.724, 1.11, 14.768], [8.08, 6.176, 14.515], [3.781, 4.967, 16.677], [2.124, 8.051, 14.002], [5.686, 5.696, 18.242], [8.547, 4.102, 15.12], [10.413, 2.955, 20.06], [10.011, 6.385, 12.249], [3.314, 2.538, 19.675]]}, "structure_after_r2SCAN": {"cell_angstrom": [10.5, 10.5, 29.0], "elements": "O O O O O O O O O Si O O Si Si O Si Si Si O O O O O O O Si O O O O O Si O O O O O O O O O O Si Si Si O Si O O O Si O O O Si Si O O Si Si Si O Si O Si Si O O Si O Si Si O Hf O O Hf Hf Hf O O Hf Hf O O O O Hf O O O O Hf Hf Hf Hf Hf O O O O Hf Hf O O O Hf O Hf O O O Hf Hf O O Hf O O Hf O Hf O O O Hf Hf O O O O O O Hf O O O O O O O O O O Ti O Ti O C O O C Ti O Ti Ti O O Ti O O O O O O O O O", "tags": "011011101101010001010010001001110010000111001101111111010001000001001111211122121221111211221111112221122222122211212222221212211111221222121111111111111111111111111111", "positions_angstrom": [[2.528, 2.356, 7.612], [3.165, 0.038, 11.137], [9.519, 10.266, 10.493], [9.384, 2.866, 5.339], [2.358, 2.294, 12.127], [0.237, 3.92, 11.724], [9.877, 9.496, 13.062], [5.701, 1.542, 7.997], [5.008, 1.399, 12.336], [1.516, 7.272, 9.754], [9.777, 0.232, 5.609], [1.364, 5.8, 10.338], [1.121, 2.605, 8.386], [9.394, 0.108, 12.047], [4.651, 5.591, 5.07], [5.046, 5.304, 8.224], [5.757, 1.38, 6.385], [10.374, 9.525, 9.372], [10.267, 6.33, 7.425], [7.269, 2.556, 12.978], [6.161, 8.542, 7.727], [0.676, 4.146, 8.23], [4.005, 9.321, 8.894], [8.3, 8.687, 6.058], [2.06, 7.514, 8.21], [2.782, 2.344, 5.994], [4.069, 2.216, 10.056], [6.246, 7.569, 5.284], [6.214, 5.723, 7.192], [7.889, 7.941, 11.979], [0.037, 7.967, 9.781], [10.441, 5.355, 11.048], [2.756, 3.814, 5.306], [6.211, 10.37, 5.91], [6.658, 2.044, 10.388], [10.495, 1.789, 7.545], [9.468, 9.701, 8.063], [2.093, 6.323, 5.9], [4.251, 1.66, 5.771], [2.514, 8.146, 10.665], [1.414, 10.068, 9.206], [6.063, 8.857, 10.331], [6.706, 8.83, 6.23], [8.045, 3.649, 5.926], [2.795, 9.571, 9.933], [1.048, 2.165, 9.928], [3.29, 5.213, 5.888], [1.982, 7.542, 18.136], [10.226, 1.483, 12.204], [4.864, 6.695, 9.117], [3.631, 1.531, 11.462], [5.573, 4.045, 9.063], [7.523, 0.126, 11.993], [5.643, 8.987, 12.946], [1.117, 7.121, 6.939], [6.571, 1.595, 11.935], [1.428, 1.684, 5.345], [7.371, 4.934, 5.098], [9.78, 4.975, 8.191], [0.844, 2.461, 11.514], [6.162, 5.963, 5.587], [6.855, 2.518, 5.949], [9.676, 9.382, 6.493], [8.59, 4.231, 7.366], [10.389, 1.69, 5.913], [5.265, 8.291, 9.025], [3.717, 4.89, 7.418], [0.492, 8.458, 6.248], [6.736, 8.986, 11.774], [9.393, 5.21, 9.766], [5.493, 2.454, 9.32], [6.091, 8.845, 14.532], [3.641, 8.769, 23.931], [7.037, 9.122, 18.409], [2.001, 4.506, 18.599], [0.476, -0.031, 16.006], [1.892, 2.368, 23.501], [1.892, 7.617, 23.498], [10.496, 3.95, 18.325], [7.144, 6.328, 23.867], [6.994, 5.019, 16.043], [3.641, 4.953, 22.4], [5.392, 7.616, 23.499], [3.589, 7.627, 20.054], [7.722, 8.869, 14.568], [8.735, 2.566, 18.146], [7.064, 5.14, 20.322], [0.145, 10.203, 22.4], [10.476, 0.128, 20.286], [1.208, 2.241, 17.771], [0.14, 3.519, 23.924], [5.39, 9.083, 22.111], [0.259, 7.308, 17.089], [3.409, 9.07, 18.611], [5.19, 1.422, 19.786], [9.155, 7.594, 13.497], [7.063, 3.828, 18.62], [7.023, 2.445, 20.089], [0.143, 6.329, 23.867], [3.643, 1.079, 23.873], [1.892, 3.832, 22.109], [5.351, 6.573, 19.852], [2.144, 6.138, 19.758], [8.894, 9.087, 22.107], [1.894, 1.106, 21.919], [8.895, 6.358, 21.913], [8.892, 2.366, 23.494], [0.143, 8.77, 23.925], [8.846, 1.338, 19.818], [7.139, 3.517, 23.92], [5.388, 1.104, 21.913], [7.143, 1.077, 23.864], [8.765, 6.442, 19.816], [1.56, 1.454, 19.831], [5.392, 6.355, 21.915], [5.434, 7.501, 15.146], [5.39, 2.367, 23.494], [8.891, 3.836, 22.106], [8.897, 1.107, 21.911], [0.141, 4.952, 22.399], [1.894, 6.354, 21.916], [7.142, 10.201, 22.398], [0.21, 5.439, 16.898], [3.642, 3.52, 23.926], [0.157, 5.48, 20.142], [7.141, 4.952, 22.399], [3.642, 10.202, 22.404], [1.815, -0.101, 18.52], [3.817, 5.154, 20.296], [3.402, 10.012, 16.71], [3.869, -0.214, 20.213], [5.554, 0.153, 18.124], [1.895, 9.081, 22.107], [8.893, 7.619, 23.495], [5.302, 2.795, 18.152], [3.642, 6.328, 23.871], [0.142, 1.078, 23.87], [5.389, 3.834, 22.104], [6.264, 2.086, 15.757], [7.142, 8.768, 23.924], [7.118, 7.708, 19.873], [9.643, 7.752, 18.623], [8.443, 10.081, 17.273], [7.341, -0.128, 20.067], [9.227, 9.914, 15.671], [10.008, 8.098, 15.387], [7.691, 2.357, 14.774], [5.563, 10.158, 15.287], [2.406, 9.233, 14.023], [8.705, 5.046, 18.42], [3.402, 1.965, 16.413], [7.972, 5.034, 15.22], [3.472, 3.526, 17.682], [2.598, 10.373, 13.91], [4.952, 0.89, 16.468], [1.903, 0.699, 16.839], [5.188, 8.017, 18.093], [7.421, 7.554, 17.052], [5.976, 6.674, 16.719], [8.733, 0.948, 14.75], [8.244, 6.034, 14.506], [3.888, 4.764, 16.677], [2.211, 8.095, 14.14], [5.81, 5.494, 18.226], [8.678, 3.95, 15.099], [10.501, 2.719, 20.057], [10.067, 6.362, 12.228], [3.397, 2.301, 19.696]]}, "run_times": ["melt and quench of 2 cells with the learned potential PET-MAD, 64 runs (168 atoms): 2,254 to 6,858 s each on 4 vCPUs (AMD EPYC, Intel Xeon).", "r²SCAN relaxation, 124 runs (168 atoms): 97 to 1,110 s each on 16 vCPUs (AMD EPYC, Intel Xeon).", "HSE06 single point, 4 runs (168 atoms): 434 to 783 s each on 16 vCPUs (AMD EPYC, Intel Xeon)."]}